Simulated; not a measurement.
{"film": "amorphous In–Zn oxide (In:Zn = 1:3)", "defect": "one added H", "method": "Plane-wave PAW DFT in VASP 6.6.1, with the potentials In_d, Ga_d_GW, Zn, O and H, at 450 eV, in a periodic amorphous cell of about 72 metal atoms, made self-consistent at the one k-point (¼, ¼, ¼). Each run begins with a rough one in PBEsol, which in a charged cell gives a BRMIX warning, as it starts from neutral atoms. Every run is a single point at a structure that r²SCAN relaxed in our DFT code, in a cell that a learned potential had quenched. A defect's structure is a minimum from a search about one site. It needn't be the lowest there, nor its charge the stable one. The cell has one defect for about 100 O, and a uniform background cancels any charge. Its O are matched to the perfect film's by the least movement, which also names any vacant site, and a distance from the defect is from the nearest of that site and its H. r²SCAN and LAK are meta-GGAs, and HSE06 is a screened hybrid. A shift is a core electron's binding energy, as XPS sees it, less its element's mean in the perfect cell. An initial-state shift has no hole, and is that of the depth of r²SCAN's 1s level, for the metals too. A shift with the hole comes from the cost in total energy of taking an electron from one atom's O 1s, In 3d, Ga 2p or Zn 2p shell and out of the cell, while the valence electrons relax, without spin, and the atoms and the other core electrons are held. That cost less the 1s level's depth is set against its mean over eight O, or two atoms of that metal, drawn at random from the perfect cell, and the difference is added to the initial-state shift. A defect's cell is aligned with the perfect one on the levels of the half of the atoms that lie furthest from the defect. The atoms described are any hydroxyl's O, the nearest metal to any H on metal and, where electrons are trapped, the nearby metal or pair of metals whose spheres gain most s electrons in r²SCAN. Beside an H, those must also match the metals that hold the electrons in our DFT code. If that leaves no O or no metal, the most changed one is added, which is that within 4 Å whose 1s level the defect moves most, up or down. In, Ga and Zn count as bonded to O within 2.65, 2.35 and 2.5 Å, and to H within 2.45, 2.2 and 2.25, and H to O within 1.3.", "film's_making": "The film is modelled by 7 cubic, periodic and stoichiometric cells of 153 atoms, with no surface and no hydrogen of their own. A learned potential cooled each from a melt, at 30 K/ps from 1,900 to 700 K, at no pressure. Most compositions were cooled more slowly, but those like this one then tend to crystallise. 3 more of this film's cells were dropped for beginning to crystallise. r²SCAN relaxed the cells to zero pressure, though a cube keeps a shear stress of about 1 GPa, and aged them: it put a vacancy (neutral, and +2) or a proton at each O, or a hydride beside each metal atom, relaxed, undid that and relaxed again, and kept any form that was over 0.04 eV lower with no O–O or metal–metal bond. A wider search can still find lower ones. A sputtered or ALD film isn't made so, and its structure may differ.", "known_errors": "An initial-state shift can have the wrong sign beside a defect: in our first 450 or so defects, r²SCAN's hole added 0.4 to 1.0 eV at a hydroxyl, and took 0.3 to 1.0 eV from a metal with trapped electrons, 0.2 ± 0.1 from a hydride's metal and 0.1 ± 0.2 from an O beside a vacancy. Beside a charged defect that was alone, with no free carriers, the shifts would be roughly 0.2 eV higher for each positive charge and lower for each negative one, which can be 100% of them, and that isn't added. The few drawn atoms leave the zero of the shifts with a hole unsure by about 0.04 eV, or 8% of a shift of 0.5 eV. In five defects' cells, a cutoff of 600 eV or four k-points moved r²SCAN's shifts by at most 0.01 eV, or 2% of their mean size. Between gases, such shifts were within about 5% of those of PySCF with all electrons, though each metal had only two or three gases. No larger cell was tried, and no second code has repeated a film.", "lab_check": "Against hydroxyls' measured O 1s shifts in eight crystalline hydroxides and oxyhydroxides, r²SCAN's were 14% (0.16 eV) off on average, mostly too small, which passes our bar of 25%. LAK's and HSE06's were 12% off. In amorphous InGaZnO₄, ZnGa₂O₄ and ZnAl₂O₄, seven separations of O 1s from a metal's line, less the same in that metal's own oxide, were 92% (0.23 eV) off in r²SCAN, which misses that bar, though the sources themselves scatter by 0.1 to 0.3 eV. The shifts of metal–metal bonds in GaSe and InSe had the right sign and were 33% too small, but are too few for a test. No shift at a vacancy or a hydride was checked.", "series": "XPS shifts: added H atoms in amorphous In–Zn oxide (In:Zn = 1:3)", "cell": {"name": "cell 1, site 94, from a later search", "atoms_with_no_defect": "In18 Zn54 O81", "side_Å": 12.35, "film's_density_g/cm³": 6.03}, "charge": "+1", "hydrogen_is": "a hydroxyl", "atoms_within_4_Å_of_the_defect_or_described_below,_by_their_numbers_in_this_cell,_xyz_in_Å": "H 153: 0.00 0.00 0.00; O 130: 0.46 -0.28 -0.84; O 127: -1.30 0.82 0.63; Zn 31: -0.94 -1.58 -1.45; Zn 20: -1.75 1.24 -1.25; O 147: -0.41 -2.11 1.72; In 5: -0.14 2.31 1.50; In 7: 2.41 -1.04 -1.10; O 123: 1.47 1.09 2.27; O 82: -2.63 -0.61 -1.21; In 11: 1.26 1.80 -2.05; In 4: 0.99 -0.98 2.70; Zn 68: -2.97 -0.12 0.83; O 122: 2.59 -1.29 1.11; O 84: 0.77 2.99 -0.33; O 146: -0.72 1.58 -2.83; O 136: 3.00 1.55 -0.64; Zn 66: 3.19 0.81 1.22; O 72: -0.73 -3.46 -0.91; O 94: 2.18 0.14 -2.93; O 114: -0.42 -1.50 -3.39; Zn 38: 0.09 -3.77 0.83", "about_this_form": ["The film doesn't go back once this defect is undone, so its changes include a lasting rearrangement."], "atoms": [{"line": "O 1s of atom 130", "is": "a hydroxyl's O", "neighbours_(and_how_many_O_each_metal_has)": "Zn at 2.01 Å (4 O), In at 2.10 Å (5 O), In at 2.54 Å (6 O); H at 0.997 Å", "from_the_defect_Å": 1.0, "in_the_perfect_film": "Zn at 1.98 Å (4 O), In at 2.10 Å (5 O), In at 2.13 Å (5 O), In at 2.40 Å (6 O)", "moved_from_there_Å": 0.17, "initial-state_shift_in_r²SCAN_eV": 0.36, "of_which_the_change_from_the_perfect_film_eV": 0.62, "shift_with_the_hole_eV": {"r²SCAN": 1.01, "LAK": 1.15, "HSE06": 1.01}}, {"line": "In 3d of atom 4", "is": "the most changed metal within 4 Å", "neighbours": "O at 2.05, 2.17, 2.19, 2.27 and 2.29 Å; nearest metal Zn at 2.96 Å", "from_the_defect_Å": 3.04, "in_the_perfect_film": "O at 2.01, 2.10, 2.13, 2.25 and 2.27 Å; nearest metal Zn at 3.03 Å", "moved_from_there_Å": 1.51, "initial-state_shift_in_r²SCAN_eV": 0.4, "of_which_the_change_from_the_perfect_film_eV": 0.41, "shift_with_the_hole_eV": {"r²SCAN": 0.32, "LAK": 0.32, "HSE06": 0.36}}], "other_atoms_within_4_Å": {"columns": "the atom (and its neighbours), its distance from the defect in Å, its initial-state shift in r²SCAN, and the change in that from the perfect film, in eV", "rows": ["O 127 (InZn2, was In2Zn2) 1.66 -0.55 -0.45", "Zn 31 (4 O) 2.34 -0.14 0.11", "Zn 20 (4 O) 2.48 -0.01 -0.23", "O 147 (InZn2) 2.76 -0.20 -0.03", "In 5 (6 O) 2.76 -0.53 0.06", "In 7 (5 O) 2.84 0.00 0.31", "O 123 (In3Zn) 2.92 0.24 0.15", "O 82 (Zn4) 2.96 -0.18 -0.06", "In 11 (6 O) 3.00 0.03 0.18", "Zn 68 (4 O) 3.08 0.15 -0.08", "O 122 (In2Zn2) 3.10 0.28 0.15", "O 84 (In4) 3.11 -0.12 0.03", "O 146 (In2Zn2) 3.32 0.19 0.07", "O 136 (In2Zn2) 3.44 -0.05 -0.05", "Zn 66 (5 O) 3.51 -0.11 -0.01", "O 72 (Zn4, was Zn3) 3.65 0.19 0.28", "O 94 (In2Zn2, was In2Zn) 3.65 -0.47 0.19", "O 114 (Zn4) 3.73 0.05 -0.06", "Zn 38 (4 O) 3.86 0.11 0.16"]}, "initial-state_shifts_in_r²SCAN_of_the_cell's_80_O_other_than_a_hydroxyl's": {"mean_change_from_the_perfect_film_of_the_11_within_4_Å_eV": 0.02, "greatest_eV": {"here": 0.54, "at_the_same_sites_in_the_perfect_film": 0.66}, "number_over_+0.8_eV": {"here": 0, "at_the_same_sites_in_the_perfect_film": 0}}, "rough_addition_to_the_shifts_beside_the_defect_if_it_were_alone,_with_no_background_or_free_carriers,_as_a_point_charge_in_the_film's_calculated_static_permittivity_eV": 0.2, "mean_seconds_for_one_hole_on_16_vCPUs,_with_the_last_two_starting_from_r²SCAN's_orbitals": {"the start in PBEsol": 186, "r²SCAN": 284, "LAK": 334, "HSE06": 1952}, "run_times": ["r²SCAN ground state, with core levels and field gradients, in VASP, 2 runs (153 to 154 atoms): 464 to 557 s each on 16 vCPUs (AMD EPYC).", "single points with a core hole in r²SCAN, then LAK, then HSE06, in VASP, 2 runs (154 atoms): 2,592 to 2,919 s each on 16 vCPUs (AMD EPYC, Intel Xeon).", "LAK ground state, with core levels and field gradients, in VASP (154 atoms): 560 s on 16 vCPUs (Intel Xeon).", "HSE06 ground state, with core levels and field gradients, in VASP (154 atoms): 2,377 s on 16 vCPUs (AMD EPYC)."]}